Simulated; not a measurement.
{"compound": "Sc(C12H19N2)(C5H5)2", "formula": "C22H29N2Sc", "g_per_mol": 366.4, "ligands_with_charges_guessed_from_their_bond_lengths": {"C12H19N2": "CC(C)N=C([N-]C(C)C)C1=CC=CC1, bound by 2 N in the start", "C5H5": "c1cc[cH-]c1, bound by 5 C in the start"}, "crystal": "This packing is hypothetical. The start is the measured structure of Y(C12H19N2)(C5H5)2 (at 293 K, Chengfu Pi et al., 2010, doi:10.1021/ic101346b; COD 4316472), with its Y replaced by Sc. A real crystal of the compound, if there is one, may pack or join in another way, which would probably make it less volatile. As it's used here, it's in P2_1/c and is made of molecules, with 4 C22H29N2Sc in a primitive cell.", "method": "Plane-wave PAW DFT in VASP 6.6.1, at 520 eV, without spin–orbit coupling. rev-vdW-DF2 relaxed the crystal, with its cell and in its starting symmetry unless a mode at Γ proved clearly unstable, and the free molecule. r²SCAN-D4, r²SCAN+rVV10 and, in all but the dearest crystals, PBE0-D4 are single points on those structures. The compound is taken to stay this crystal and to evaporate whole: melting, other crystal forms, the loss of a ligand and decomposition weren't calculated, so a value doesn't show that it can be sublimed. Each molecule is in a cube that keeps it over 9 Å from its images, with a dipole correction. The crystal's k-mesh is 2×2×1 for its energies, in a primitive cell of 8.3×9.0×28.7 Å, and repeats over at least 10.5 Å for its relaxation. PBE0's exact exchange is cut off at 7 Å in both phases. No larger or smaller molecule was tried in the vapour. Its vibrations weren't calculated, so it has no vapour pressure, and the crystal's stability is untested.", "known_errors": ["In a check against measurements, rev-vdW-DF2 met our marks for enthalpies and temperatures, but missed our mark for changes between like compounds. They're mostly halides, carbonyls, cyclopentadienyls and β-diketonates, with no amide or alkoxide. Some vibrations, single points and gases' shapes were redone after its first scores.", "On 69 measured crystals the enthalpy's mean error was 13% in rev-vdW-DF2, 13% in r²SCAN-D4, 19% in r²SCAN+rVV10 and 11% in PBE0-D4, with biases of +8%, +3%, +17% and +3%. Part of that is the measurements', as two of one compound differ by 13% on average, in the 39 that have several. In rev-vdW-DF2 the change between 92 like pairs was off by 14 kJ/mol (81% of its mean size), with the right sign in 40 of the 53 changes of 10 kJ/mol or more.", "On 29, the kelvins at which a measured pressure is reached were off by 8%, 12%, 8% and 12%, in that order of methods, and the pressures by a mean 1.0, 1.6, 1.0 and 1.7 powers of ten. For the 16 metal-organics, hypothetical packings included, log10 of the calculated pressure over the measured one averaged +1.2, +1.9, +0.1 and +2.4, and 9 M(acac)3's entropies of sublimation were 12 to 20% too high, which r²SCAN+rVV10's high enthalpies offset.", "Hypothetical packings were off by 24% in 25 enthalpies and 15% in 6 temperatures, in rev-vdW-DF2. The worst temperature, ZrBr4's, was off by -44%.", "A second DFT program, our DFT code, repeated 44 early crystals' static energies on the same structures. It differed by a mean 1.5% in r²SCAN+rVV10, but was always lower in rev-vdW-DF2: by 4 to 7% for compounds with carbon, and by up to 18% for halides.", "In small crystals, 680 eV (six tested) or finer grids (five) moved the static energies by 0.6% at most. Another 3 Å on the least vacuum and the mesh's least repeat (eleven) moved them by up to 0.3%, or 2% in SbI3. A larger cell for the vibrations moved six crystals' entropies by up to 1.6%, and their lowest optical modes by up to 7%, but in 39 whose first cell had forces of over 0.04 eV/Å it moved the entropy by up to 6%, and in 17 of those a low mode by 10 to 58%. ", "For a random 30 early molecules of over 35 atoms, a longer search of the gas's shapes, from another seed, gained at most 0.6 kJ/mol (0.3% of the static energy). "], "spin": {"net_unpaired_electrons": "0", "about": "No other spin of the crystal's own molecule was calculated."}, "sublimation": [{"change": "Sc(C12H19N2)(C5H5)2, crystal → Sc(C12H19N2)(C5H5)2, gas", "static_energy_kJ_per_mol": {"rev-vdW-DF2": 132.8, "r²SCAN-D4": 120.3, "r²SCAN+rVV10": 139.9, "PBE0-D4": 115.5, "range": "24.4 kJ/mol, 19% of their mean size"}, "enthalpy_at_298_K_kJ_per_mol_guessed_as_2RT_less": {"rev-vdW-DF2": 127.9, "r²SCAN-D4": 115.3, "r²SCAN+rVV10": 134.9, "PBE0-D4": 110.5, "range": "24.4 kJ/mol, 20% of their mean size"}}], "parts_of_the_first_static_energy_kJ_per_mol": {"parting_the_rigid_molecules_in_rev-vdW-DF2": 141.7, "their_relaxing_in_the_gas_in_rev-vdW-DF2": -8.9, "the_D4_term_of_r²SCAN-D4": 81.5, "the_D4_term_of_PBE0-D4": 129.5}, "in_rev-vdW-DF2": {"mean_bonds_Å": {"relaxed_crystal": {"Sc–N": 2.206, "Sc–C": 2.512}, "gas": {"Sc–N": 2.199, "Sc–C": 2.507}}, "crystal": {"density_g_per_cm3": 1.246, "short_contacts_between_molecules_Å": {"C···H": 2.67, "H···H": 2.21, "C···C": 3.62}, "space_group": "P2_1/c", "hall_symbol": "-P 2ybc", "cell_Å_and_degrees": [8.271, 28.722, 9.443, 90.0, 119.481, 90.0], "fractional_sites": "Sc 0.5614 0.8510 0.6773; N 0.7916 0.8473 0.9305; N 0.5833 0.9064 0.8474; C 0.9795 0.9455 0.3775; C 0.8461 0.9119 0.2628; C 0.0689 0.9670 0.3081; C 0.8543 0.9126 0.1228; C 0.9976 0.9480 0.1397; C 0.1106 0.8266 0.9962; C 0.9215 0.7724 0.0653; C 0.4751 0.9861 0.7479; C 0.3223 0.9380 0.8729; C 0.9613 0.8234 0.0469; C 0.5044 0.9488 0.8738; C 0.7397 0.8876 0.9668; C 0.3139 0.7932 0.5038; C 0.2280 0.8271 0.5540; C 0.4477 0.7691 0.6440; C 0.3059 0.8232 0.7257; C 0.4409 0.7874 0.7810; C 0.7825 0.8972 0.6206; C 0.7910 0.8506 0.5740; C 0.6022 0.9146 0.5137; C 0.6159 0.8392 0.4395; C 0.4984 0.8788 0.4024; H 0.9996 0.9521 0.4990; H 0.7538 0.8903 0.2874; H 0.1744 0.9941 0.3620; H 0.9331 0.9754 0.0451; H 0.1086 0.9325 0.1212; H 0.1318 0.8630 0.9721; H 0.0696 0.8061 0.8850; H 0.2438 0.8124 0.0915; H 0.8286 0.7693 0.1177; H 0.0514 0.7536 0.1448; H 0.8554 0.7548 0.9457; H 0.6073 0.9948 0.7520; H 0.3764 0.9737 0.6246; H 0.4183 0.0183 0.7700; H 0.3478 0.9136 0.9720; H 0.2211 0.9221 0.7563; H 0.2599 0.9701 0.8891; H 0.0154 0.8405 0.1672; H 0.6022 0.9628 0.9955; H 0.2845 0.7870 0.3798; H 0.1204 0.8516 0.4749; H 0.5384 0.7412 0.6462; H 0.2712 0.8444 0.8021; H 0.5282 0.7770 0.9069; H 0.8937 0.9158 0.7224; H 0.9108 0.8275 0.6309; H 0.5506 0.9491 0.5178; H 0.5776 0.8059 0.3765; H 0.3539 0.8810 0.3065"}, "gas": {"Sc(C12H19N2)(C5H5)2": {"search": "The learned potential OrbMol-v2 relaxed 32 shaken starts, with any groups turned, and no other isomer tried. DFT relaxed the shape that it has in the crystal's start, and the potential's lowest. The second ended lower, by 1.8 kJ/mol. One ring was then turned halfway to its next atom and it was relaxed again, which gained under 0.3 kJ/mol, if anything.", "ligand_atoms_at_bonding_distance": "Sc has 10 C and 2 N", "dipole_D": 2.39, "structure_Å": "Sc 0.773 0.813 -0.838; N 0.463 -1.131 0.142; N -1.062 0.521 0.338; C -2.763 -2.900 2.943; C -2.389 -2.397 1.620; C -1.996 -2.304 3.884; C -1.389 -1.489 1.745; C -1.052 -1.352 3.210; C 2.502 -2.476 0.234; C 0.357 -3.464 -0.640; C -2.205 2.623 0.840; C -3.471 0.683 -0.147; C 0.978 -2.476 0.359; C -2.323 1.099 0.784; C -0.675 -0.707 0.704; C 0.567 1.862 -3.096; C -0.690 1.265 -2.826; C 1.527 0.821 -3.220; C -0.509 -0.141 -2.774; C 0.859 -0.413 -3.025; C 2.368 1.091 1.084; C 3.112 1.317 -0.107; C 1.413 2.127 1.207; C 2.623 2.505 -0.706; C 1.561 2.998 0.093; H -3.542 -3.641 3.122; H -2.851 -2.713 0.684; H -2.033 -2.466 4.959; H -1.181 -0.310 3.561; H 0.009 -1.599 3.407; H 2.969 -1.835 0.995; H 2.803 -2.101 -0.759; H 2.901 -3.496 0.348; H -0.739 -3.476 -0.546; H 0.730 -4.486 -0.465; H 0.610 -3.175 -1.672; H -1.441 2.942 1.563; H -1.924 3.020 -0.150; H -3.165 3.076 1.129; H -3.284 1.044 -1.171; H -4.429 1.103 0.199; H -3.567 -0.412 -0.182; H 0.712 -2.823 1.378; H -2.569 0.731 1.801; H 0.760 2.928 -3.195; H -1.626 1.796 -2.665; H 2.587 0.949 -3.430; H -1.277 -0.877 -2.544; H 1.322 -1.398 -3.045; H 2.500 0.264 1.776; H 3.922 0.695 -0.485; H 0.687 2.228 2.010; H 2.985 2.949 -1.630; H 0.971 3.892 -0.106"}}}, "run_times": ["r²SCAN single point on a molecule, to choose its spin, in VASP (54 atoms): 80 s on 16 vCPUs (Intel Xeon).", "rev-vdW-DF2 relaxation of a crystal and its cell in VASP, 2 runs (216 atoms): 1,403 to 10,884 s each on 32 vCPUs (AMD EPYC, Intel Xeon).", "single points on a crystal, up to r²SCAN+rVV10, in VASP (216 atoms): 1,179 s on 32 vCPUs (Intel Xeon).", "single points on a crystal, up to PBE0, in VASP (216 atoms): 6,256 s on 32 vCPUs (AMD EPYC).", "rev-vdW-DF2 single point on a molecule in its crystal's shape, in VASP (54 atoms): 164 s on 16 vCPUs (AMD EPYC).", "a search of a molecule's shapes, with the learned potential OrbMol-v2 (54 atoms): 392 s on 8 vCPUs (AMD EPYC).", "rev-vdW-DF2 relaxation of a molecule in VASP, 3 runs (54 atoms): 1,263 to 2,765 s each on 16 vCPUs (AMD EPYC).", "single points on a molecule, up to r²SCAN+rVV10, in VASP (54 atoms): 540 s on 16 vCPUs (AMD EPYC).", "single points on a molecule, up to PBE0, in VASP (54 atoms): 811 s on 16 vCPUs (AMD EPYC)."]}